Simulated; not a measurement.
{"formula": "Ga2SbAs", "space_group": "I-42d", "property": "point defect", "of": {"defect": "As on Sb's site"}, "method": {"name": "DD-RSH-CAM supercell at one k-point, with the atoms held where r²SCAN+rVV10 left them after a search in PBEsol, and corrected for its size", "program": "VASP 6.6.1, with our DFT code for the band gap and the permittivities, and pydefect 0.10.1 for the correction", "known_error": "This sort of defect wasn't checked systematically, but donors' levels deeper than 0.1 eV were 0.4 eV from measured ones on average, and anion vacancies' 0.2 eV."}, "notes": ["Charges from +2 to −2 were calculated, in a supercell of 48 atoms whose images lie 11.0 Å apart. There, at one mean-value k-point, away from Γ, VASP relaxed 15 defect structures with PBEsol, and then, with r²SCAN+rVV10, the best at each charge that the defect held. A relaxation stops, often at its first step in the second functional, once it is predicted to gain under 4 meV more in the first or 8 meV in the second, and that gain is counted. One that runs out of steps may have up to 50 meV left. The size correction (after Kumagai and Oba) uses a static permittivity of 15.0 to 15.2 by axis.", "An electron that might trap itself beside it wasn't sought. Only the nearest neighbours are listed, so longer bonds may be left out.", "The remaining notes are on the crystal's structure and ground state.", "Without spin–orbit coupling, a narrow gap in r²SCAN+rVV10 of a compound of Sb, Te, Hg or Tl can be too wide as well as too narrow.", "With spin–orbit coupling a gap in r²SCAN+rVV10 is usually too narrow, so it needn't be nearer the real one than the gap without."], "structure": {"cell": {"a": 5.88, "c": 11.717}, "sites": [["Ga", "8d", 0.2749, 0.25, 0.125], ["Sb", "4a", 0, 0, 0], ["As", "4b", 0, 0, 0.5]], "relaxed_in": "r²SCAN+rVV10", "starting_structure": "a calculated one from the Alexandria database"}, "values": {"host_band_gap_eV": 1.21, "stable_charges": [0], "transition_levels": []}, "ground_state": {"method": "r²SCAN+rVV10", "program": "our DFT code", "energy_above_hull_meV_per_atom": 17, "magnetic_order": "none"}, "notes_on_the_results": {"notes": ["VASP then ran DD-RSH-CAM on one of the defect's structures and on the perfect cell, with the atoms held. Those are the states that were stable in r²SCAN or might become so, and the hybrid hasn't tested any other charge. The valence-band top is the perfect cell's highest level, moved by r²SCAN's step from its k-point to the true top, and the gap of 1.2 eV is DD-RSH-CAM's by our DFT code. These values leave out spin–orbit coupling, which narrows the ground state's gap by 0.15 eV. DD-RSH-CAM's share of exact exchange falls from 100% at short range to 7% at long range, which is the inverse of the crystal's electronic permittivity, and is half way between at 0.4 Å.", "The defect is neutral at every Fermi level, with no level found in the gap. No positive state was found to be stable in the gap. No negative state was found to be stable in the gap.", "Counting from the valence-band top, the study from r²SCAN+rVV10's energies, in HSE06's gap of 1.1 eV, has no level in the gap.", "At a charge of 0, it has 4 Ga at 2.49 Å, where Sb had 4 Ga at 2.63 Å."]}, "run_times": {"this_property": ["Our DFT code, r²SCAN DFPT permittivity and Born charges with their ground state (8 atoms, 200 k-points, further k-points of its own for the field's response): 61 s on 16 vCPUs (AMD EPYC).", "Our DFT code, RPA@r²SCAN dielectric matrix at one q-point with its ground state (8 atoms, 4 k-points, 845 empty bands, 150 eV screening cutoff): 19 s on 16 vCPUs (AMD EPYC).", "Our DFT code, DD-RSH-CAM single point (8 atoms, 75 k-points): 25 s on 16 vCPUs (AMD EPYC).", "Our DFT code, DD-RSH-CAM's screened stand-in single point with band energies (8 atoms, 75 k-points, bands at 3 k-points): 49 s on 16 vCPUs (AMD EPYC).", "Our DFT code, r²SCAN single point, 2 runs (8 atoms): 12 s (200 k-points) and 13 s (75 k-points) on 4 vCPUs.", "Our DFT code, r²SCAN single point with band energies, 3 runs (8 atoms): from 8 s (5×5×5 k-mesh, bands at 4 k-points) to 15 s (147 k-points, bands at 3 k-points) on 4 vCPUs (Intel Xeon), summing to 37 s.", "Our DFT code, HSE06 single point with band energies (8 atoms, 75 k-points, bands at 2 k-points): 61 s on 16 vCPUs (AMD EPYC).", "Our DFT code, r²SCAN DFPT Γ-point phonons, permittivity and Born charges with their ground state (8 atoms, 200 k-points, further k-points of its own for the field's response): 78 s on 16 vCPUs (AMD EPYC).", "pydefect, finite-size charge corrections, 14 runs: 2 to 3 s each on 4 vCPUs, summing to 36 s.", "Its runs, timed or not, include those on the perfect crystal, and the semilocal search for the defect's structures."]}}